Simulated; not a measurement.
{"material": "amorphous Ge₁₃Sb₅Se₈₂", "family": "selector and phase-change alloys", "design": {"base": "Se", "second": "Sb", "second_percent": 5, "third": "Ge", "third_percent": 13, "fourth": null, "fourth_percent": 0}, "nominal_atomic_percent": {"Ge": 13.0, "Sb": 5.0, "Se": 82.0}, "method": "A learned potential (a NEP) cooled 6 melts of about 100 atoms (starting temperature 1200 K) at 0.7 K/ps, under 0.3 GPa, and another, PET-MAD, annealed them. r²SCAN+rVV10 then relaxed each glass's atoms and volume at 0 K. The melts were cooled under a load, which was chosen to bring six trial glasses near their measured densities. So fast a quench leaves more disorder than a real glass has, and the composition may really crystallise or unmix. The cells were relaxed in r²SCAN+rVV10 at one k-point, without spin, first by VASP and then more tightly by our DFT code, which moved a cell's atoms by up to 0.28 Å. The density, the neighbours, the spectrum and HSE06's levels are our DFT code's, of the cells as it left them. The moduli, the formation energy and any dielectric constant are VASP's, of the cells as VASP had left them. A cell counts as relaxed if no force is over 0.15 eV/Å. A learned potential proposes how the ions follow a strain or a field, and directions in which it slides are pinned. That can leave one cell's modulus a fifth too high. The moduli are Voigt's averages, an upper bound. Neighbours are counted within 0.4 Å of the sum of their covalent radii but not across four-membered rings, and their means are over the atoms. The mean bond length averages each kind of bond's median. The formation energy is from the elements' crystals and molecules, whose runs had their own cutoff and k-meshes, with no correction. The electrons' responses are plain r²SCAN's. The spectrum is our DFT code's, of independent electrons on a 2×2×2 mesh, with the empty bands raised by HSE06's shift. Tauc's line is fitted where α is 100,000 to 400,000 per cm. The index is at 1550 nm, from that spectrum alone. The index leaves out the defects' absorption, below the Tauc gap or under 0.25 eV in r²SCAN. From that cut up to the foot of the range of Tauc's fit, or to 0.2 eV above the cut if that is higher, ε₂ is capped by a curve of Tauc's form, (1 − cut/E)², which is scaled to meet the spectrum there, so that ε₂ falls to zero with no step. That shape is a choice. The index's standard error holds the cut and the cap still. A nearly gapless cell's index can be a fifth from the others'. The gap between a cell's HSE06 levels is left out where its gap at Γ in r²SCAN+rVV10 is under 0.25 eV, as such a cell may have a lower state with spin. In plain r²SCAN the mean gap of the cells whose HSE06 gaps are given is 0.96 eV at Γ, but 0.90 eV on the spectrum's mesh, so a gap at Γ can overstate a cell's band gap.", "check_against_measurements": {"summary": "Against measurements on chalcogenide films and glasses, this method's mean error, and its root-mean-square error in a change, were: density 3% low and 4% (32 cases, and 1 with no value); Young's modulus 14% low and 20% (32 cases); index 7% high and 11% (18 cases); dielectric constant κ 4% high and 24% (8 cases, and 2 with no value); Tauc gap 22% low and 29% (27 cases). Over amorphous materials of all sorts, they were 1% high and 2% for 50 bond lengths, and 1% high and 13% for 53 coordination numbers. Between like materials the Tauc gap did no better than predicting no change. There were too few cases to judge dielectric constant κ. No formation energy or thermal conductivity was compared. The check didn't have the cap on the spectrum, or our DFT code's relaxation, spectra and levels, so the errors with those are untested.", "properties": {"density": {"bar": "met", "least_change_taken_as_resolved": "10%"}, "Young's modulus": {"bar": "missed, with an error in a change of 20%, against a bar of 13% and 44% for predicting no change", "least_change_taken_as_resolved": "22%"}, "refractive index": {"bar": "missed, with an error in a change of 11%, against a bar of 3.5% and 22% for predicting no change", "least_change_taken_as_resolved": "13%"}, "mean bond length": {"bar": "missed, with an error in a change of 2.7% among films, against a bar of 2% and 22% for predicting no change", "least_change_taken_as_resolved": "4%"}, "mean coordination number": {"bar": "missed, with an error in a change of 13% (15% among films), against a bar of 10% and 69% for predicting no change", "least_change_taken_as_resolved": "17%"}}, "failed": {"Tauc gap, between like materials": "an error in a change of 29%, against a bar of 9% and 24% for predicting no change"}}, "density_g_per_cm3": {"mean": 4.358, "standard_error": 0.038, "cells": 6}, "youngs_modulus_gpa": null, "refractive_index": {"mean": 2.625, "standard_error": 0.025, "cells": 6}, "static_dielectric_constant": {"mean": 9.492, "standard_error": 0.634, "cells": 2}, "tauc_gap_ev": {"mean": 1.543, "standard_error": 0.042, "cells": 6}, "mean_coordination": {"mean": 2.314, "standard_error": 0.004, "cells": 6}, "mean_bond_length_angstrom": {"mean": 2.405, "standard_error": 0.003, "cells": 6}, "formation_energy_ev_per_atom": {"mean": -0.057, "standard_error": 0.004, "cells": 6}, "reuss_lower_bound_on_youngs_modulus_gpa": null, "neighbours": {"Ge": {"Se": {"number": 4.0, "median_distance_angstrom": 2.383}}, "Sb": {"Se": {"number": 3.133, "median_distance_angstrom": 2.625}}, "Se": {"Ge": {"number": 0.635, "median_distance_angstrom": 2.383}, "Sb": {"number": 0.191, "median_distance_angstrom": 2.625}, "Se": {"number": 1.169, "median_distance_angstrom": 2.357}}}, "spectrum": {"note": "Near and below the gap it includes the defect states that so fast a quench leaves. There one cell's transition can dominate, and so coarse a mesh can exaggerate it.", "photon_energy_ev": [0.5, 1.0, 1.5, 2.0, 2.5, 3.0, 3.5, 4.0, 4.5], "epsilon_2": [0.0, 0.992, 0.403, 1.15, 3.791, 6.01, 7.182, 7.69, 7.19]}, "each_cells_hse06_gap_between_levels_at_gamma_ev": [null, 0.515, 1.848, 0.967, 1.93, 1.856], "hse06_shift_of_the_spectrum_ev": 0.546, "each_cells_refractive_index": [2.647, 2.675, 2.623, 2.686, 2.513, 2.607], "notes_on_the_results": {"why_null": "Values of youngs_modulus_gpa and reuss_lower_bound_on_youngs_modulus_gpa that aren't known to be sound are left out.", "remarks": ["Cell 1 gave no response to a field. As VASP had left it, its gap in r²SCAN is under 0.25 eV, which is too narrow for a finite field.", "Cell 2 gave no response to a field. As VASP had left it, its ε∞ was very uneven or far too large, as a level in the gap can make it, and is left out.", "HSE06's highest filled and lowest empty levels at Γ may be a defect's.", "HSE06's shift is how much further apart it puts the six levels on each side of the gap, on average, than r²SCAN does.", "Tauc's line is fitted to the cells' mean r²SCAN spectrum of independent electrons, raised by HSE06's shift, where α is 100,000 to 400,000 cm⁻¹.", "The cells that have a spectrum have a mean density of 4.358 g/cm³.", "The index depends on the place and the shape of its cut. With a linear ramp from 0.2 eV below the cut to 0.2 eV above it, in place of the cap, it would be 2.634."]}, "run_times": ["melt and quench on a learned NEP in LAMMPS, and an anneal on PET-MAD-S 1.6, 6 runs (97 to 102 atoms): 985 to 1,339 s each on 4 vCPUs (AMD EPYC).", "r²SCAN+rVV10 relaxation in our DFT code, 6 runs (97 to 102 atoms): 78 to 116 s each on 8 vCPUs (AMD EPYC).", "r²SCAN optical spectrum and HSE06 levels in our DFT code, 6 runs (97 to 102 atoms): 117 to 145 s each on 16 vCPUs (AMD EPYC)."]}